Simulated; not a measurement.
{"formula": "TiGe2O6", "space_group": "C2/c", "property": "point defect", "of": {"defect": "interstitial Ti"}, "method": {"name": "r²SCAN supercell at one k-point, searched from several starting structures in PBEsol, corrected for its size, and set against HSE06's band edges", "program": "VASP 6.6.1, with our DFT code for the band edges and the permittivity, and pydefect 0.10.1 for the correction"}, "notes": ["Charges from +4 to +2 were calculated, in a supercell of 72 atoms whose images lie 10.0 Å apart. There, at one mean-value k-point, away from Γ, VASP relaxed eight defect structures with PBEsol, and then, with r²SCAN, the best at each charge that the defect held. A relaxation stops, often at its first step in the second functional, once it is predicted to gain under 4 meV more in the first or 8 meV in the second, and that gain is counted. One that runs out of steps may have up to 50 meV left. The size correction (after Kumagai and Oba) uses a static permittivity of 9.3 to 13.0 by axis.", "The remaining notes are on the crystal's structure and ground state.", "In a wide-gap oxide of Ti, V, Nb, Ta, Mo or W, the gap in r²SCAN is typically 0 to 15% below the measured edge of absorption, by our tests."], "caution": "Some of these results are doubtful; see the notes after them.", "values": {"host_band_gap_eV": 5.13, "stable_charges": [4, 3, 2, 1], "further_charges_may_be_stable": true, "transition_levels": [{"charges": "+4/+3", "above_valence_band_eV": 2.1, "below_conduction_band_eV": 3.03}, {"charges": "+3/+2", "above_valence_band_eV": 3.72, "below_conduction_band_eV": 1.4}, {"charges": "+2/+1", "above_valence_band_eV": null, "below_conduction_band_eV": null}], "formation_energy_with_fermi_level_at_valence_band_top_eV": {"+4": -10.07, "+3": -7.97, "+2": -4.25, "+1": null}, "formation_energy_with_fermi_level_in_mid_gap_eV": -0.28, "growth_for_these_energies": {"favours_the_defect": "most", "chemical_potentials_from_elements_at_0_K_eV": {"Ti": -4.53}, "in_equilibrium_with": ["the phases into which the crystal would decompose, in its place", "elemental Ge", "solid GeO₂ from the Materials Project", "solid TiO₂ from the Materials Project"]}, "opposite_growth": {"chemical_potentials_from_elements_at_0_K_eV": {"Ti": -7.78}, "in_equilibrium_with": ["the phases into which the crystal would decompose, in its place", "O₂ gas at 1000 K and 1 bar", "solid TiO₂ from the Materials Project"], "adds_to_formation_energy_eV": 3.25}, "unpaired_electrons": {"+4": 0, "+3": 1, "+2": 0}, "capture_of_a_carrier": {"charge_before": 4, "captures": "electron", "zero_phonon_line_eV": 3.03, "relaxation_energy_eV": 0.78, "mean_phonon_energy_meV": 68, "huang_rhys_factor": 11.4, "classical_barrier_to_nonradiative_capture_eV": 1.63, "emission_peak_if_radiative_eV": 2.25, "emission_width_at_300_K_eV": 0.58}}, "structure": {"cell": {"a": 9.969, "b": 8.89, "c": 5.554, "beta": 109.84}, "sites": [["Ti", "4e", 0, 0.1019, 0.25], ["Ge", "8f", 0.2049, 0.4139, 0.2572], ["O", "8f", 0.1075, 0.0681, 0.6251], ["O", "8f", 0.1346, 0.5232, 0.4444], ["O", "8f", 0.1418, 0.23, 0.2448]], "relaxed_in": "r²SCAN", "starting_structure": "a calculated one from the Materials Project"}, "ground_state": {"method": "r²SCAN", "program": "our DFT code", "energy_above_hull_meV_per_atom": 51, "magnetic_order": "none"}, "notes_on_the_results": {"notes": ["Aligned by the mean electrostatic potential, HSE06's valence-band top lies 0.80 eV below r²SCAN's, and its conduction-band bottom 0.53 eV above r²SCAN's, whose gap is 3.80 eV with the supercell's settings. Unless it is said below, a deep level stays put while those edges move, so its depth changes by that edge's shift.", "The level (+2/+1) isn't settled: at a charge of +1, its electron might trap itself in so polar a crystal, and no distortion that would trap it was calculated. It isn't known whether the defect can turn negative.", "At a charge of +4, it has 6 O at 1.95 to 2.15 Å. At a charge of +3, with one unpaired electron and 78% of the atoms' spin on one Ti, it has 6 O at 2.01 to 2.19 Å. At a charge of +2, it has 6 O at 1.96 to 2.29 Å.", "These energies put the crystal 51 meV per atom above its competing phases of other formulas, so it is taken as level with them, which narrows the chemical potentials' range or fixes them. From its element at 0 K, whatever else that would form, it costs 4.52 eV less.", "At a charge of +4 the defect can capture an electron from the conduction-band bottom, which frees 3.03 eV. The atoms then move, by 2.0 amu^½ Å in mass-weighted distance, and give 0.78 eV to phonons, so the emission peaks at 2.25 eV. Of that relaxation, 0.28 eV is the correction for the cell's size, mostly for the ions' polarisation beyond it. The motion and its forces are only those within the cell. By the forces that set off that motion, the phonons' mean energy is 68 meV, and so the Huang–Rhys factor is 11. That makes the band 0.54 eV wide at half its height in the cold, and 0.58 eV at 300 K. The two states' parabolas cross 1.6 eV up, which is the classical barrier to capture without light. Any error in HSE06's gap passes into these energies. Stiff modes rule the phonons' mean energy, so the Huang–Rhys factor is a lower bound. The electron is taken from its band's edge, though by this method it first traps itself in this crystal, by 0.65 eV, which would lower the zero-phonon line by as much. In our tests in GaN, this method's emission peaks were 0.15 to 0.9 eV too low.", "At a charge of +3 and +2 at least one starting structure didn't settle, or rearranged the whole cell, and is left out. Where Ti has a partly filled d or f shell, its levels are less sure, since r²SCAN misplaces such a shell.", "These further numbers aren't settled. With a calculated band mass of 2 free-electron masses, a hydrogen-like model would bind the electron at a charge of +1 by roughly 0.99 eV, though it doesn't hold for so tight an orbit.", "Whether a charge more negative than +1 is stable isn't known, since that turns on an energy that this method can't give.", "These numbers aren't settled, and are only for information. With the Fermi level at the valence-band top, the formation energy came out at 0.63 eV or less at a charge of +1 and 5.52 eV or less at 0. A bound isn't a run's energy, but that of the next charge with a weakly bound carrier added.", "O₂ is taken as no richer than at 1000 K and 1 bar, and all else is at 0 K. With the Fermi level less than 2.66 eV above the valence-band top its energy is below zero, so it would form until it had pushed the Fermi level back. No growth is in equilibrium with so unstable a crystal. Its own atoms' chemical potentials are on average 0.05 eV higher than those that are used, and one element's may be many times that, which would shift the formation energies, but not the levels.", "The size correction reaches 3.2 eV, so the energy at a charge of +4 and +3 is less sure. Each charge's spin was chosen at a k-point that splits degenerate levels, and in PBEsol unless another came close there, so a higher one may be the true one. Only its likeliest places were calculated, so a lower one may have been missed. Only the nearest neighbours are listed, so longer bonds may be left out. In such a compound of Ti, HSE06's gap may be too wide as well as too narrow, and the levels' depths err with it. The edges' error also passes into the formation energies of charged states, and of those with a shallow or localised carrier.", "The remaining notes are on the crystal's structure and ground state.", "The crystal's relaxation moved far from the starting structure."], "on_the_method": {"known_error": "This sort of defect wasn't checked systematically, but donors' levels deeper than 0.1 eV were 0.4 eV from measured ones on average, and anion vacancies' 0.6 eV; formation energies were 0.5 eV off for Schottky and Frenkel pairs, nearly all in halides, and a like calculation of neutral oxygen vacancies was 0.8 eV off."}}, "run_times": {"this_property": ["Our DFT code, r²SCAN single point (18 atoms, 36 k-points): 6 s on 4 vCPUs (AMD EPYC).", "Our DFT code, HSE06 single point with band energies (18 atoms, 30 k-points, bands at 3 k-points): 42 s on 16 vCPUs (AMD EPYC).", "Our DFT code, r²SCAN single point with band energies (18 atoms, 90 k-points, bands at 4 k-points): 39 s on 4 vCPUs (AMD EPYC 7R43).", "Our DFT code, r²SCAN DFPT Γ-point phonons, permittivity and Born charges with their ground state (18 atoms, 36 k-points, further k-points of its own for the field's response): 60 s on 16 vCPUs (Intel Xeon).", "pydefect, finite-size charge corrections, 13 runs: 1 to 3 s each on 4 vCPUs, summing to 26 s.", "Its runs, timed or not, include those on the perfect crystal, and any on an element, but not those behind its hull of competing phases."]}}